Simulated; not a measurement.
{"formula": "AlV4S8", "space_group": "F-43m", "property": "the paramagnet's gap, local moments and mass enhancement, from its d electrons' repulsion", "method": {"name": "DFT+DMFT, starting from the crystal as relaxed in r²SCAN", "program": "w2dynamics 1.1.5; Quantum ESPRESSO 7.5; TRIQS 4.0.2", "settings": {"double_counting": "fixed", "kelvin": 600, "anion_u": true}, "run_in": "r²SCAN+DMFT at 600 K with a fixed double counting", "by_quantity": ["band gap, Sommerfeld coefficient: r²SCAN+DMFT at 600 K with a fixed double counting, paramagnetic"], "in_general": "Dynamical mean-field theory solves open d shells' density–density repulsion by quantum Monte Carlo, without magnetic order, spin–orbit coupling or correlations between atoms. It starts from DFT, with a fixed U lowering anions' p levels. U is from linear response (±0.5 eV), and J 70% of the atom's. Gaps are mostly within 1 eV of measurement (Fe₂O₃'s is nearly doubled), γ within about threefold. Some Mott insulators stay metallic. Its bands are r²SCAN's, or PBEsol's if that loop fails, lets a d count run away or loses a high spin. In our tests, whose pseudopotentials kept their model core charges, its gaps on r²SCAN's and PBEsol's bands differed by up to about 0.8 eV, either way. On r²SCAN's bands with those pseudopotentials, over a third of the high-spin oxides of Mn, Fe and Co didn't settle, and so got no values. On PBEsol's, the fluoride MnF₂'s gap is 2 to 4 eV too narrow. Quantum ESPRESSO gives the bands and U. TRIQS gives the orbitals and lattice sums, and w2dynamics the Monte Carlo, which TRIQS repeats. Our own scripts run the loop, fit the self-energy, and derive gaps, masses and γ.", "caveats": ["Peaks that lie over 1 eV away are rough, and may merge.", "A broad band may give none, though it holds many states. A lasting moment is the square root of the spin's correlation over an imaginary time of ħ/2kT.", "The ground state's runs didn't search the filling of the open d or f shell, so a state of lower energy, perhaps with a gap, may have been missed.", "Hund's coupling, the double counting and the use of a U on anions were chosen here to suit measured gaps, masses and heat capacities, perhaps including this crystal's."]}, "values": {"paramagnet's_state_by_DMFT_(insulator_semimetal_bad_metal_damped_metal_or_Fermi_liquid)": "damped metal", "paramagnet's_gap_by_DMFT_in_eV": 0, "magnetic_ions'_share_of_the_states_at_the_poorer_edge_of_the_gap_by_DMFT_taken_as_0_if_there_is_no_gap_or_a_wide_band_sets_it_in_%": 0, "mass_enhancement_by_DMFT": 2.1, "electronic_heat_capacity_coefficient_γ_by_DMFT_per_formula_unit_in_mJ/(mol_K²)": 52.4, "paramagnet's_largest_lasting_local_moment_along_one_axis_by_DMFT_in_μB": 0.8, "largest_instantaneous_local_moment_along_one_axis_by_DMFT_in_μB": 1.93}, "structure": {"cell": {"a": 9.701}, "sites": [["Al", "4a", 0, 0, 0], ["V", "16e", 0.3939, 0.3939, 0.3939], ["S", "16e", 0.1346, 0.1346, 0.1346], ["S", "16e", 0.6284, 0.6284, 0.6284]], "relaxed_in": "r²SCAN", "starting_structure": "a calculated one from the Materials Project"}, "notes_on_the_results": {"notes": ["DFT+DMFT of the paramagnet at 600 K, by w2dynamics and TRIQS on Quantum ESPRESSO's r²SCAN bands without spin (with a GGA's pseudopotentials, remade without their model core charges). The p levels are lowered by a fixed U, from linear response in other compounds: 3 eV on S. The d shells have U from linear response in PBEsol and J at 70% of the free atom's: 5.1 and 0.64 eV for V. The double counting is fixed at the bands' own d counts, which holds the shells near those, in place of the density's feedback.", "The paramagnet has no gap. Within a few kT of the Fermi level it has 0.66 states per eV per atom, against 0.77 in the bands. Its quasiparticles are 2.1 times as heavy as band electrons. Without that mass, but shifted by the self-energy and interpolated onto a finer mesh, their bands would have 0.82 states per eV per atom over about 0.1 eV at the Fermi level, or 10.6 per formula unit. With the mass, that gives a γ of 52.4 mJ/(mol K²) per formula unit, or 4.0 per atom, to which phonons would add. Those shifted bands' states are 93% V d, and the mass is the mean over them of each orbital's own, which is 1 − Im Σ/ω at the first Matsubara frequency, with 1 for the rest. With neither the mass nor the shift, the same sum gives 10.9 states per eV per formula unit, and a γ of 25.7. The quasiparticles are short-lived at 600 K, which makes it a damped metal, and the mass and γ rough. Their scattering rate, as a half-width, is 1.0 kT. Extrapolated to zero frequency, −Im Σ keeps 60% of its value at the first Matsubara frequency. They count as short-lived beyond 50%, if that rate is also over 0.5 kT.", "V's d shell holds 3.55 electrons with its share of the bonds (3.58 in the bands), and that number fluctuates by ±0.92. Electrons in each orbital, lowest level first, with its mass enhancement: t₂g 0.77 (2.1) × 2; t₂g 0.83 (2.3); eg 0.59 (1.2) × 2.", "V's moment is 1.93 μB at any instant, as a root mean square along one axis, and 0.81 μB of that lasts rather than being screened. Independent electrons with these occupations would have 1.50 μB at any instant. Its d states peak at about −3.0, +0.0 and +1.7 eV from the Fermi level. Peaks that lie over 1 eV away are rough, and may merge. A broad band may give none, though it holds many states. A lasting moment is the square root of the spin's correlation over an imaginary time of ħ/2kT. In a Fermi liquid it shrinks on cooling, and under about 0.15 μB it can't be told from zero."]}, "run_times": {"this_calculation": ["Quantum ESPRESSO, DFPT@PBEsol linear-response Hubbard U with its ground state (13 atoms, 1 perturbed atom, coarse k- and q-meshes): 1.9 min on 16 vCPUs (AMD EPYC)."]}}